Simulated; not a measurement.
{"reaction": "SiF3(NiPr2) → SiHF3 + iPrN=CMe2", "what": "β-Hydride elimination from NiPr2 in (diisopropylamino)trifluorosilane, in the gas", "ligands": {"NiPr2": "diisopropylamido"}, "about": "Each species is calculated as one uncharged molecule in vacuum, in its lowest form found, whatever its form in a real solid, liquid or vapour. Molecules are chosen to fill series, and some have never been made.", "series": ["β-Hydride elimination from X in SiF3X, in the gas", "β-Hydride elimination from NiPr2 in Si(NiPr2)Z3, in the gas"], "method": {"program": "The DFT code, in Gaussian basis sets, with all electrons and scalar relativity (X2C).", "structures": "Shapes, conformers and spins were searched with the learned potential OrbMol-v2. The lowest few of each spin were then relaxed in PBE0-D3(BJ), which also gave the harmonic vibrations. That used x2c-TZVPPall on C and H, and the energies' basis on other atoms.", "energies": "Single points on those structures, each with a search for lower electronic states, in x2c-TZVPPall (quadruple zeta from K on) with added diffuse functions, and with no counterpoise correction. Open shells are unrestricted, and so is a singlet where that lowers it. Each species has the spin that is lowest in ωB97M-V, which is the main method. ωB97M(2) is a double hybrid.", "CCSD(T)": "On restricted Hartree–Fock orbitals, in x2c-TZVPPall, plus MP2's change on going to x2c-QZVPPall with added diffuse functions. Hf to Hg instead have cc-pwCVTZ-PP and cc-pwCVQZ-PP, with core potentials. The valence is correlated, with any shells just under it, and the rest is frozen. It isn't extrapolated to a complete basis.", "thermal_terms": "An ideal gas at 1 bar, of rigid rotors with PBE0-D3(BJ)'s unscaled harmonic vibrations. The entropy of modes under about 100 cm⁻¹ is damped by Grimme's formula. Only one conformer counts, so entropies and free energies of floppy molecules are rough. All the methods share these terms, and the spin–orbit shift.", "charges_and_bond_orders": "Intrinsic charges and spin populations come from the DFT code's own form of intrinsic atomic orbitals, and bond orders are Wiberg–Mayer indices in similar orbitals.", "spin_orbit_coupling": "Only degenerate radicals' first-order lowering is counted, from their PBE0 orbitals, or for a free atom from the DFT code's built-in PBE atom."}, "check_against_measurements": "This kind of step is unchecked, as the check had no such case. On 16 measured enthalpies of reductive elimination (of H2, CH4, SiH4 or a halogen, mostly from groups 13 and 14), ωB97M-V is off by a mean of 11 kJ/mol (3.7%), and passes the marks that were set beforehand.", "check_of_the_search": "Of 139 random reactions that were searched again, with 2.5 times the effort and other random starts, 0 of 263 species and 2 of 32 saddles came out over 4 kJ/mol lower. The largest fall in a barrier was 41 kJ/mol (13%). The reaction enthalpies moved by a mean of 0.1 kJ/mol (0.04%). That leaves out 1 whose repeat hadn't ended.", "products_less_reactants": {"enthalpy_at_298_K_kJ_per_mol": {"ωB97M-V": 146.4, "PBE0-D3(BJ)": 148.2, "r²SCAN-D4": 142.0, "ωB97M(2)": 141.6, "CCSD(T)": 140.6}, "agreement": "The 5 values agree on its sign. They span 8 kJ/mol, or 5% of ωB97M-V's.", "its_parts_kJ_per_mol": {"ωB97M-V electronic energy": 163.0, "spin–orbit shift": 0.0, "PBE0-D3(BJ) zero-point energy": -18.5, "heating to 298 K": 1.9}, "PBE0-D3(BJ)_entropy_at_298_K_J_per_mol_K": 184, "ωB97M-V_Gibbs_energy_at_1_bar_kJ_per_mol": {"298 K": 92, "500 K": 54, "700 K": 16}, "D3(BJ)_dispersion's_part_of_PBE0's_value_kJ_per_mol": 19.9}, "barrier": {"path": "One step, in the reactant's spin, in which a hydrogen moves from the ligand's β carbon to the centre, through a four-membered ring. No other mechanism was searched, and one may be faster.", "search": "It's the lowest found in 24 tries with the learned potential OrbMol-v2, refined in PBE0-D3(BJ). Only the potential's own saddle, which lies close by, was followed downhill to both sides.", "check_against_measurements": "This reaction counts as unchecked, as the check had too few cases like it. A check on 9 measured activation energies (of β-hydride elimination from alkyls of B, Al and Ga, and of the decay of SiH4, Si2H6 and GeH4) missed its marks, as only 5 gave a saddle in PBE0. With ωB97M-V added for such saddles, 9 of the same cases give one, and ωB97M-V is off by a mean of 10 kJ/mol (6.3%), and most on Si2H6, whose saddle lies under its products. Its changes between like molecules are 83% off, and too few are clear for a verdict.", "from_the_separate_reactants_to_the_saddle_without_tunnelling": {"enthalpy_at_298_K_kJ_per_mol": {"ωB97M-V": 272.8, "PBE0-D3(BJ)": 266.0, "r²SCAN-D4": 255.1, "ωB97M(2)": 278.2, "CCSD(T)": 285.2}, "agreement": "The 5 values agree on its sign. They span 30 kJ/mol, or 11% of ωB97M-V's.", "its_parts_kJ_per_mol": {"ωB97M-V electronic energy": 288.4, "spin–orbit shift": 0.0, "PBE0-D3(BJ) zero-point energy": -14.2, "heating to 298 K": -1.3}, "PBE0-D3(BJ)_entropy_at_298_K_J_per_mol_K": -11, "ωB97M-V_Gibbs_energy_at_1_bar_kJ_per_mol": {"298 K": 276, "500 K": 277, "700 K": 278}, "D3(BJ)_dispersion's_part_of_PBE0's_value_kJ_per_mol": -0.3}, "saddle_in_PBE0-D3(BJ)": {"imaginary_wavenumber_cm⁻¹": 605, "breaking": [{"bond": "C–H", "length_Å": 1.86, "order": 0.18}, {"bond": "Si–N", "length_Å": 1.817, "order": 0.6}], "forming": [{"bond": "Si–H", "length_Å": 1.619, "order": 0.53}], "moving_hydrogen's_intrinsic_charge_e": -0.25, "centre's_intrinsic_charge_e": 1.78, "atoms_Å": "Si 0.000 0.000 0.000; F 0.140 0.119 -1.598; F -1.421 0.161 0.736; F 0.461 1.535 0.289; C 1.647 -2.537 -0.574; C 1.164 -2.006 0.735; C 0.956 -3.036 1.791; N 1.317 -0.712 1.030; C 1.712 -0.256 2.371; C 2.806 0.790 2.223; C 0.548 0.263 3.201; H 1.688 -1.767 -1.339; H 2.668 -2.900 -0.392; H 1.043 -3.374 -0.918; H -0.391 -1.560 -0.182; H 1.919 -3.490 2.048; H 0.500 -2.631 2.690; H 0.331 -3.832 1.387; H 2.146 -1.121 2.880; H 3.154 1.102 3.209; H 3.654 0.390 1.666; H 2.424 1.661 1.693; H -0.247 -0.477 3.297; H 0.900 0.520 4.201; H 0.119 1.157 2.748"}}, "rates": {"method": "Transition-state theory for this one path, with no tunnelling or recrossing. It's capped where the step or its reverse would outrun the collisions of hard spheres 5 Å across. It's the forward rate alone, in the high-pressure limit, so a small molecule at a reactor's pressure can be far slower, and a surface far faster. The rates aren't checked against measurements, and an error of 10 kJ/mol changes one 8-fold at 300 °C. The methods share their entropies, whose error can be tenfold too, and isn't in the spread.", "200 °C": {"log10_of_the_rate_per_s": {"ωB97M-V": -17.6, "PBE0-D3(BJ)": -16.8, "r²SCAN-D4": -15.7, "ωB97M(2)": -18.2, "CCSD(T)": -19.0}, "spread_across_methods_in_powers_of_ten": 3.3, "in_ωB97M-V": {"set_by": "the saddle", "ΔH_kJ_per_mol": 272, "log10_of_the_prefactor_of_exp(−ΔH/RT)_per_s": 12.5}}, "300 °C": {"log10_of_the_rate_per_s": {"ωB97M-V": -12.2, "PBE0-D3(BJ)": -11.6, "r²SCAN-D4": -10.6, "ωB97M(2)": -12.7, "CCSD(T)": -13.4}, "spread_across_methods_in_powers_of_ten": 2.7, "in_ωB97M-V": {"set_by": "the saddle", "ΔH_kJ_per_mol": 272, "log10_of_the_prefactor_of_exp(−ΔH/RT)_per_s": 12.6}}, "400 °C": {"log10_of_the_rate_per_s": {"ωB97M-V": -8.5, "PBE0-D3(BJ)": -7.9, "r²SCAN-D4": -7.1, "ωB97M(2)": -8.9, "CCSD(T)": -9.4}, "spread_across_methods_in_powers_of_ten": 2.3, "in_ωB97M-V": {"set_by": "the saddle", "ΔH_kJ_per_mol": 272, "log10_of_the_prefactor_of_exp(−ΔH/RT)_per_s": 12.7}}}, "species": [{"species": "SiF3(NiPr2)", "name": "(diisopropylamino)trifluorosilane", "formula": "C6H14F3NSi", "spin": "singlet", "starts_relaxed": {"by the learned potential": 32, "by DFT, until clearly higher": 3}, "in_PBE0-D3(BJ)": {"bonds_to_the_centre": [{"ligand": "F", "count": 3, "distances_Å": {"Si–F": 1.579}, "bond_order": 0.68, "relaxed_force_constant_N_per_m": 562, "ligand's_intrinsic_charge_e": -0.55}, {"ligand": "NiPr2", "count": 1, "distances_Å": {"Si–N": 1.673}, "bond_order": 0.91, "relaxed_force_constant_N_per_m": 515, "ligand's_intrinsic_charge_e": -0.31}], "angles_degrees": {"F–Si–F": [105, 109], "F–Si–N": [111, 112, 115]}, "centre's_charge_e": {"intrinsic": 1.96, "Bader": 3.29}, "dipole_moment_D": 3.24, "highest_filled_level_eV": -7.07, "orbital_gap_eV": 6.77, "zero_point_energy_kJ_per_mol": 540.0, "entropy_at_298_K_J_per_mol_K": 481, "strongest_harmonic_infrared_bands_[cm⁻¹,km/mol]": [[945, 162], [971, 159], [1064, 100], [1221, 126], [1246, 90]], "atoms_Å": "Si 0.000 0.000 0.000; F -0.217 -0.197 -1.552; F -1.441 -0.181 0.631; F 0.389 1.507 0.265; C 2.594 -2.782 -0.485; C 1.210 -2.415 0.029; C 0.681 -3.443 1.022; N 1.173 -1.049 0.570; C 2.024 -0.757 1.731; C 3.156 0.197 1.379; C 1.217 -0.257 2.920; H 2.930 -2.063 -1.233; H 3.329 -2.807 0.322; H 2.576 -3.773 -0.942; H 0.538 -2.422 -0.834; H 1.315 -3.507 1.910; H -0.329 -3.187 1.343; H 0.657 -4.434 0.566; H 2.473 -1.709 2.023; H 3.824 0.332 2.232; H 3.740 -0.187 0.542; H 2.764 1.176 1.098; H 0.431 -0.966 3.184; H 1.862 -0.115 3.789; H 0.749 0.708 2.704"}}, {"species": "SiHF3", "name": "trifluorosilane", "formula": "HF3Si", "spin": "singlet", "starts_relaxed": {"by the learned potential": 16, "by DFT, until clearly higher": 3}, "in_PBE0-D3(BJ)": {"bonds_to_the_centre": [{"ligand": "H", "count": 1, "distances_Å": {"Si–H": 1.46}, "bond_order": 0.88, "relaxed_force_constant_N_per_m": 318, "ligand's_intrinsic_charge_e": -0.18}, {"ligand": "F", "count": 3, "distances_Å": {"Si–F": 1.573}, "bond_order": 0.69, "relaxed_force_constant_N_per_m": 591, "ligand's_intrinsic_charge_e": -0.55}], "angles_degrees": {"F–Si–F": [108], "F–Si–H": [111]}, "centre's_charge_e": {"intrinsic": 1.83, "Bader": 3.2}, "dipole_moment_D": 1.34, "highest_filled_level_eV": -11.26, "orbital_gap_eV": 11.25, "zero_point_energy_kJ_per_mol": 47.0, "entropy_at_298_K_J_per_mol_K": 278, "strongest_harmonic_infrared_bands_[cm⁻¹,km/mol]": [[414, 66], [828, 40], [849, 79], [992, 492], [2356, 57]], "atoms_Å": "Si 0.000 0.000 0.000; H 1.068 -0.788 -0.609; F 0.428 1.508 0.130; F -0.339 -0.542 1.437; F -1.306 -0.068 -0.873"}}, {"species": "iPrN=CMe2", "name": "N-isopropyl-2-propanimine", "formula": "C6H13N", "smiles": "CC(C)=NC(C)C", "spin": "singlet"}], "run_times": ["search over shapes, conformers and spins, with the learned potential OrbMol-v2, 3 runs (5 to 25 atoms): 10 to 106 s each on 4 vCPUs (AMD EPYC).", "PBE0-D3(BJ) relaxations and vibrations, in the DFT code, 2 runs (20 to 25 atoms): 37 to 288 s each on 8 vCPUs (AMD EPYC).", "single points in four functionals, with PBE0's charges and bond orders, in the DFT code, 3 runs (20 to 25 atoms): 65 to 226 s each on 8 vCPUs (AMD EPYC).", "PBE0-D3(BJ) relaxations and vibrations, in the DFT code (5 atoms): 36 s on 4 vCPUs (AMD EPYC).", "single points in four functionals, with PBE0's charges and bond orders, in the DFT code (5 atoms): 15 s on 4 vCPUs (AMD EPYC).", "CCSD(T) in a triple-zeta basis, and MP2 in a quadruple-zeta one, in the DFT code, 2 runs (25 atoms): 30 to 40 s each on one H200.", "CCSD(T) in a triple-zeta basis, and MP2 in a quadruple-zeta one, in the DFT code (5 atoms): 9 s on 4 vCPUs (AMD EPYC).", "CCSD(T) in a triple-zeta basis, and MP2 in a quadruple-zeta one, in the DFT code (20 atoms): 142 s on 16 vCPUs (AMD EPYC).", "search for the saddle point, with the learned potential OrbMol-v2 (25 atoms): 493 s on 4 vCPUs (AMD EPYC).", "PBE0-D3(BJ) saddle search and vibrations, in the DFT code (25 atoms): 206 s on 8 vCPUs (AMD EPYC)."]}